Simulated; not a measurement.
{"formula": "Ga4BiSb2Te", "space_group": "I-42m", "property": "Mössbauer parameters", "of": {"nucleus": "121Sb"}, "method": {"name": "r²SCAN+rVV10", "program": "dft", "known_error": "In our tests its isomer shifts missed 16 measured ones by 0.5 mm/s on average, and its quadrupole couplings missed 83 measured ones of various elements, three of them Sb's, by 10% in the median."}, "notes": ["The parameters are for atoms at rest. Velocities are for the γ ray of 37.13 keV. The coupling is eQVzz, for the ground level's tabulated quadrupole moment Q of −543 mb (Stone, IAEA, INDC(NDS)-0833, 2021).", "The isomer shift is against InSb, from the density at the nucleus by a straight line that is fitted to the measured shifts of 16 sites. In our tests that line put InSb itself at +0.47 mm/s, and not at zero. How well it ranks similar crystals hasn't been tested.", "Spin–orbit coupling is left out, which can move the gradients at and beside Bi, Sb and Te. In our tests it moved some heavy elements' by next to nothing, and Bi's in Bi₂Se₃ by over half."], "caution": "Some of these results are doubtful; see the notes after them.", "values": {"sites": {"Sb": {"isomer_shift_mm_per_s": -0.04, "quadrupole_coupling_mm_per_s": -0.59, "Vzz_1e21_V_per_m2": 1.34, "asymmetry": 0, "Vzz_axis": "along c"}}}, "structure": {"cell": {"a": 6.255, "c": 12.529}, "sites": [["Ga", "8i", 0.2493, 0.2493, 0.1299], ["Bi", "2a", 0, 0, 0], ["Sb", "4d", 0, 0.5, 0.25], ["Te", "2b", 0, 0, 0.5]], "relaxed_in": "r²SCAN+rVV10", "starting_structure": "a calculated one from the Alexandria database"}, "ground_state": {"method": "r²SCAN+rVV10", "program": "dft", "energy_above_hull_meV_per_atom": 121, "magnetic_order": "none"}, "notes_on_the_results": {"notes": ["At Sb, a coarser mesh of k-points changes the quadrupole coupling by 0.13 mm/s.", "By Löwdin's projections, Sb's valence shell holds 1.46 s and 3.32 p electrons, of which the p orbital along the axis of Vzz holds 1.10 electrons, and the two across it 1.11 each on average. These counts move charge from anions to cations, so they compare only between sites with like neighbours, and to about 0.03 electron. In our tests an imbalance of under 0.2 electron followed the gradient poorly. In a few test crystals an s electron was worth about −19 mm/s of shift, and a p electron +1."]}, "run_times": {"this_property": ["r²SCAN+rVV10 single point with electric field gradients, 2 runs (8 atoms): 18 s (1,600 k-points) and 25 s (800 k-points) on 16 vCPUs.", "r²SCAN+rVV10 single point (8 atoms, 392 k-points): 49 s on 4 vCPUs (Intel Xeon).", "Together these used 15 vCPU-minutes."]}}